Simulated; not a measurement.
{"formula": "WRuRhPt", "space_group": "Pmmm", "property": "relaxed structure and formation energy", "method": {"name": "r²SCAN", "program": "dft", "known_error": "On alloys and other crystals with few anions or none in our tests, it missed measured formation enthalpies by 0.05 eV per atom and volumes by 1.5% on average. Its competing phases and elements may have used any of our builds. Put on one zero, their energies agreed within 0.13 meV per atom in nine of ten, but about one magnetic run in fifty ended in another state."}, "notes": ["A learned potential took the relaxation's first steps, and DFT finished it. No distortion of lower symmetry was looked for, except any that an order of spins or orbitals brings, so the crystal may be unstable against one.", "The values with spin–orbit coupling rest on a further run, with no atom moved. All the others leave it out.", "The hull is built from a list of measured and predicted phases of these elements, in the same method. Most of those were relaxed by a learned potential and then loosely by DFT, which in a few left the potential's cell as it was.", "In our tests the cohesive energies of 22 transition metals missed by 0.4 eV per atom on average, and a compound carries its elements' errors in proportion.", "The states at the Fermi level are averaged over about 0.1 eV.", "The formation energy is relative to bcc W, hcp Ru, fcc Rh and fcc Pt.", "Our list of phases has no other structure of this formula, so none was compared."], "values": {"formation_energy_eV_per_atom": -0.189, "energy_above_hull_meV_per_atom": 78, "cohesive_energy_eV_per_atom": 6.54, "band_gap_eV": 0.0, "states_at_fermi_level_per_eV_per_atom": 0.76, "unenhanced_sommerfeld_coefficient_mJ_per_K2_per_mol_of_atoms": 1.8, "density_g_per_cm3": 16.8, "volume_Å3_per_atom": 14.41, "magnetic_order": "none", "formation_energy_with_spin_orbit_eV_per_atom": -0.186, "band_gap_with_spin_orbit_eV": 0.0, "states_at_fermi_level_with_spin_orbit_per_eV_per_atom": 0.78, "dimensions_of_bonding": 3, "is_polar": false, "nearest_neighbours_Å": {"Rh–Pt": 2.7, "W–Ru": 2.7}, "neighbours": {"W": "4 Ru at 2.70 Å, 4 Rh at 2.74 Å and 4 Pt at 2.76 Å [cuboctahedron]", "Ru": "4 W at 2.70 Å, 4 Pt at 2.74 Å and 4 Rh at 2.76 Å [cuboctahedron]", "Rh": "4 Pt at 2.70 Å, 4 W at 2.74 Å and 4 Ru at 2.76 Å [cuboctahedron]", "Pt": "4 Rh at 2.70 Å, 4 Ru at 2.74 Å and 4 W at 2.76 Å [cuboctahedron]"}, "shortest_distances_of_other_pairs_Å": {"W–W": 3.78, "Ru–Ru": 3.78, "Rh–Rh": 3.78, "Pt–Pt": 3.78}, "lowest_mixture_of_other_formulas": [{"formula": "WRu2Pt", "space_group": "Cmcm", "share_of_atoms": 0.5, "formation_energy_eV_per_atom": -0.245, "structure_is_from": "our own calculations"}, {"formula": "WRhPt2", "space_group": "Pmmn", "share_of_atoms": 0.25, "formation_energy_eV_per_atom": -0.3, "structure_is_from": "Alexandria"}, {"formula": "WRh3", "space_group": "P6_3/mmc", "share_of_atoms": 0.25, "formation_energy_eV_per_atom": -0.28, "structure_is_from": "the Materials Project"}], "energy_above_that_mixture_meV_per_atom": 78}, "structure": {"cell": {"a": 3.777, "b": 3.848, "c": 3.964}, "sites": [["W", "1a", 0, 0, 0], ["Ru", "1f", 0.5, 0.5, 0], ["Rh", "1d", 0.5, 0, 0.5], ["Pt", "1g", 0, 0.5, 0.5]], "relaxed_in": "r²SCAN", "before_relaxation": {"source": "a calculated one from the Alexandria database", "space_group": "Pmmm", "cell": {"a": 3.813, "b": 3.879, "c": 3.994}, "sites": [["W", "1a", 0, 0, 0], ["Ru", "1f", 0.5, 0.5, 0], ["Rh", "1d", 0.5, 0, 0.5], ["Pt", "1g", 0, 0.5, 0.5]]}}, "notes_on_the_results": {"notes": ["No lower state came from starting with parallel or opposed spins."]}, "run_times": {"relaxation_and_ground_state": ["The learned potential PET-MAD, first guess at the structure, which DFT may not use (4 atoms): 10 s on 4 vCPUs (AMD EPYC).", "r²SCAN single point, 13 runs: from 5 s (4 atoms, 150 k-points, spin-polarised) to 45 s (8 atoms, 320 k-points, spin-polarised, light settings) on 4 vCPUs, summing to 4.5 min.", "r²SCAN relaxation (4 atoms, 640 k-points, 5 steps): 9 s on 4 vCPUs (AMD EPYC).", "r²SCAN relaxation (4 atoms, 3,718 k-points, 4 steps): 8 s on 16 vCPUs (AMD EPYC).", "r²SCAN single point with band energies (4 atoms, 700 k-points, bands at 559 k-points): 9 s on 4 vCPUs (AMD EPYC).", "r²SCAN single point with density of states (4 atoms, 2,662 k-points): 18 s on 4 vCPUs (AMD EPYC).", "r²SCAN+SOC single point with density of states (4 atoms, 2,662 k-points): 31 s on 16 vCPUs (Intel Xeon).", "Together these used 31 vCPU-minutes."]}}